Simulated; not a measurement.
{"formula": "Rb2AgFeBr6", "space_group": "Fm-3m", "property": "magnetic ground state among collinear orders", "method": {"name": "r²SCAN+U+rVV10 (U = 2.5 eV on Fe)", "program": "dft", "known_error": "On oxides and halides with a U in our tests, it told rightly whether a magnet has a net moment or is an antiferromagnet in 158 of 184, missed measured ordered moments by 0.3 μB on average, and gave an order to 10 of 11 that really have none. Its competing phases and elements may have used any of our builds. Put on one zero, their energies agreed within 0.13 meV per atom in nine of ten, but about one magnetic run in fifty ended in another state."}, "notes": ["The moments are spins alone, and a site's is that within a sphere whose radius is about 0.4 of its atom's shortest bond.", "In our tests on five chlorides and bromides, the gap in r²SCAN with a U was up to 1.5 eV too narrow."], "caution": "Some of these results are doubtful; see the notes after them.", "structure": {"cell": {"a": 10.627}, "sites": [["Rb", "8c", 0.25, 0.25, 0.25], ["Ag", "4a", 0, 0, 0], ["Fe", "4b", 0.5, 0.5, 0.5], ["Br", "24e", 0.2596, 0, 0]], "relaxed_in": "r²SCAN+U+rVV10 (U = 2.5 eV on Fe)", "starting_structure": "a calculated one from the Alexandria database"}, "values": {"magnetic_order": "antiferromagnetic", "kind_of_order_is_decided_in_this_method": true, "net_moment_μB_per_formula_unit": 0.0, "site_moments_μB": {"Fe": [3.93, -3.93], "Br": [0.07, -0.07]}, "list_of_orders": [{"order": "the ground state's order (spins opposed in 2/3 of the Fe–Fe pairs at 7.53 Å)", "energy_meV_per_magnetic_atom": -83}, {"order": "spins opposed in half of the Fe–Fe pairs at 7.53 Å", "energy_meV_per_magnetic_atom": -68}, {"order": "parallel spins", "energy_meV_per_magnetic_atom": 0}, {"order": "no moments", "energy_meV_per_magnetic_atom": 2807}]}, "ground_state": {"method": "r²SCAN+U+rVV10", "program": "dft", "energy_above_hull_meV_per_atom": 6}, "notes_on_the_results": {"notes": ["By their coarse meshes of k-points, the list's energies can be several meV off.", "Spins are opposed in 2/3 of the Fe–Fe pairs at 7.51 Å and in none at 10.63 Å. The spins form alternating (100) layers, 5.3 Å apart. With its spins parallel, the net moment is 5.00 μB per formula unit, which counts the spin outside the spheres too.", "This is the lowest state found from four collinear starts. The list's distances and energies, per Fe, are from rougher runs with fewer k-points, on the structure relaxed from parallel spins. With the two compared states relaxed and with the full k-points, this state lies 87 meV per Fe below parallel spins. In the list, the state at +2807 is a metal.", "In its magnetic order, a distortion strains the crystal by up to 0.6% and shifts atoms by up to 0.02 Å, which is averaged out in the structure that is given."]}}